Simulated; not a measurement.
{"what": "The passage of one Sc atom through monolayer 1T-HfS₂ with no defect.", "series": ["Metals through monolayer 1T-HfS₂ with no defect (the metal changes)", "Sc through openings in monolayer 1T-HfS₂ (the opening changes)", "Sc through sheets with no defect (the sheet changes)"], "method": "Plane-wave PAW DFT in our DFT code, with a smooth cutoff about 330 eV, Gaussian smearing of 0.01 eV, a dipole correction and a search for lower electronic states at each minimum and top. Structures, and every value that names no other method, are from r²SCAN+rVV10 on Γ alone, at its own lattice constant. The values of HSE06+rVV10, rev-vdW-DF2, RPBE are single points at those structures, and not their own minima or saddles. HSE06's rVV10 has our DFT code's own fitted damping. RPBE has no dispersion. Each value under energies includes the change that r²SCAN+rVV10 gave on a Γ-centred 3×3 k-mesh. The periodic cell is neutral, with one guest, and the sheet free-standing, with no substrate, metal film or field. Energies are static, with no zero-point or thermal terms, and with collinear spin and no spin–orbit coupling.", "search": "The learned potential PET-MAD-S 1.6 proposed the structures: it dropped the atom on up to ten spots of each face (or of one, where they're alike) and put it at 16 random places in the sheet, all within 2.4 Å of the cell's middle, and relaxed 5 ways through, of which 2 had their minima relaxed in DFT. The minima and tops given here were then relaxed in r²SCAN+rVV10, with every atom free and the cell fixed, the tops by a climbing elastic band. The atom was also dropped on any of the usual sites that those lacked in r²SCAN+rVV10 itself. The path is the lowest over all those hops, which may be joined through copies by symmetry. Hops that looked far lower than the highest weren't climbed. No path was tried on which the atom stays behind in place of one of the sheet's, so a lower route may exist.", "lab_check": "The barriers are unchecked, as we found no measured one for a metal's passage through a known opening. Against related measurements, mostly on supported sheets or bulk crystals, r²SCAN+rVV10 missed two of our marks. Taking a top under the free atom's energy plus 0.3 eV as passable, it gave 4 of 5 reported outcomes (3 of them inferred with DFT's help), but not the only one that was blocked, Au at bilayer silica. For K on graphene it gave a binding 46% (0.46 eV) stronger, and a height just over 7% lower, than those on graphite, against marks of 25% and 7%. It met our marks on 6 bond lengths in graphene's holes (1.2% off on average; 4 are EXAFS fits of N-doped carbon powders) and on adatoms' sites and magnetism (5 of 6 right, but not Co's site).", "known_errors": "The search can miss a lower path or minimum. A second one, with other random starts and twice the effort, moved 5 of 58 random cases' barriers by over 0.1 eV: one down by 0.4 eV (53%), and four up by 8 to 14%. Another learned potential led DFT to a barrier over 0.1 eV lower in 2 of 27 (by 4 to 5%), and to such a deeper minimum in 1 of 28 (by 7% of its binding). Cells about twice as large moved 10 barriers by 0.05 eV on average (1.5% of their mean, but 45% of the smallest), and their binding energies by up to 7%, though the cases that depend most on the k-mesh weren't among them. In 4 cases VASP, on the same structures, differed by up to 0.02 eV in the barrier (at most 8%) and up to 0.13 eV in the binding energy (29% of that one).", "definitions": "A minimum counts if the guest has pulled none of the sheet's atoms from its place, or else only where no other was found. A landing is the lowest such one that an atom dropped from that side relaxed into, which can lie within the sheet, or at which the proposed paths stopped at over 1.9 Å from the middle on that side, if the way from there has the same top. A barrier is the path's top over that landing, so it leaves out the energy to get away again afterwards. The binding energy is the free atom's and the empty sheet's, less that of the deepest minimum that counts, which needn't lie on the path. A height is over the sheet's middle plane, as that lies about the atom. The solid metal is hcp Sc.", "doubts": ["Some of these results are doubtful; see the notes after them."], "empty_sheet": {"cell": "Hf16S32", "unstrained_lattice_constant_A": 3.633, "faces_are_alike": true, "widest_straight_channel_radius_to_the_nuclei_A": 1.21, "cell_moment_muB": {"r²SCAN+rVV10": 0.0, "HSE06+rVV10": 0.0, "rev-vdW-DF2": 0.0, "RPBE": 0.0}, "highest_filled_and_lowest_empty_level_from_the_upper_vacuum_eV": {"r²SCAN+rVV10": [-6.69, -5.09], "HSE06+rVV10": [-7.04, -4.94]}}, "free_atom_moment_muB": {"r²SCAN+rVV10": 1.0, "HSE06+rVV10": 1.0, "rev-vdW-DF2": 1.0, "RPBE": 1.0}, "outcome": "In r²SCAN+rVV10 the cell's moment is 3 μB at the upper landing and 1 at the top, so the barrier assumes that the spin changes freely on the way.", "energies": {"barrier_from_above_eV": {"r²SCAN+rVV10": 3.37, "HSE06+rVV10": 3.27, "rev-vdW-DF2": 2.97, "RPBE": 2.99}, "binding_energy_eV": {"r²SCAN+rVV10": 4.25, "HSE06+rVV10": 3.83, "rev-vdW-DF2": 4.41, "RPBE": 3.82}, "top_over_the_free_atom_eV": {"r²SCAN+rVV10": -0.89, "HSE06+rVV10": -0.57, "rev-vdW-DF2": -1.44, "RPBE": -0.82}, "deepest_minimum_over_the_solid_metal_eV": {"r²SCAN+rVV10": -0.06}, "top_over_the_solid_metal_eV": {"r²SCAN+rVV10": 3.31}}, "agreement": {"barrier_from_above": "The 4 functionals span 0.40 eV (12% of r²SCAN+rVV10's value), and agree on the sign.", "binding_energy": "The 4 functionals span 0.59 eV (14% of r²SCAN+rVV10's value), and agree on the sign.", "top_over_the_free_atom": "The 4 functionals span 0.87 eV (98% of r²SCAN+rVV10's value), and agree on the sign."}, "rates": {"about": "log₁₀ of the passages a second of an atom at the upper landing, by Arrhenius's law with an assumed, and not calculated, attempt frequency of 10¹³ per second. It leaves out getting away on the far side, and the atom's leaving by easier ways.", "at_100_C": {"r²SCAN+rVV10": -32.5, "HSE06+rVV10": -31.2, "rev-vdW-DF2": -27.1, "RPBE": -27.4, "spread_in_decades": 5.4}, "at_400_C": {"r²SCAN+rVV10": -12.2, "HSE06+rVV10": -11.5, "rev-vdW-DF2": -9.2, "RPBE": -9.4, "spread_in_decades": 3.0}}, "landing_from_above": {"height_A": 2.55, "nearest_neighbours_A": {"S": [2.39, 2.39, 2.39], "Hf": [3.38, 3.38, 3.38]}, "guest_hirshfeld_moment_muB": 0.55, "guest_bader_charge_e": 1.61, "largest_move_of_a_sheet_atom_A": 0.1, "cell_moment_muB": {"r²SCAN+rVV10": 3.0, "HSE06+rVV10": 3.0, "rev-vdW-DF2": 3.0, "RPBE": 3.0}, "about_the_moments": "On the finer k-mesh r²SCAN+rVV10 gives the cell 1.0 μB, so these moments, and the splitting of any levels, come partly from the coarser one.", "highest_filled_and_lowest_empty_level_from_the_upper_vacuum_eV": {"r²SCAN+rVV10": [-4.54, -4.25], "HSE06+rVV10": [-4.62, -4.08]}}, "top_of_the_path": {"height_A": 0.71, "nearest_neighbours_A": {"S": [2.46, 2.47, 2.65, 2.77, 2.85], "Hf": [2.72, 2.91, 3.34, 3.4]}, "guest_hirshfeld_moment_muB": 0.01, "guest_bader_charge_e": 1.59, "sheet_bonds_opened": ["Hf–S from 2.54 to 4.93 Å", "Hf–S from 2.54 to 4.09 Å"], "largest_move_of_a_sheet_atom_A": 1.43, "cell_moment_muB": {"r²SCAN+rVV10": 1.0, "HSE06+rVV10": 1.0, "rev-vdW-DF2": 1.0, "RPBE": 1.0}, "about_the_moments": "On the finer k-mesh r²SCAN+rVV10 gives the cell 0.31 μB, so these moments, and the splitting of any levels, come partly from the coarser one.", "highest_filled_and_lowest_empty_level_from_the_upper_vacuum_eV": {"r²SCAN+rVV10": [-5.05, -4.9], "HSE06+rVV10": [-5.1, -4.75]}, "energy_of_bending_the_sheet_alone_eV": 4.92}, "path": {"about": "From above to below, in r²SCAN+rVV10, without the finer mesh. Energies count from the landing from above, and the images' include the smearing's entropy.", "steps": [{"minimum_eV": 0.0, "height_A": 2.55, "nearest_neighbours_A": {"S": [2.39, 2.39, 2.39], "Hf": [3.38, 3.38, 3.38]}}, {"hop": "climbed", "top_eV": 3.23, "images_height_A": [2.55, 2.75, 2.36, 1.39, 0.71, -0.88, -1.44, -2.78, -2.55], "images_eV": [0.0, 0.59, 1.27, 2.19, 3.23, 3.19, 2.04, 0.44, 0.0], "images_cell_moment_muB": [3.0, 1.0, 1.0, 1.0, 1.0, 1.0, 1.0, 3.0, 3.0]}, {"minimum_eV": 0.0, "height_A": -2.55, "nearest_neighbours_A": {"S": [2.39, 2.39, 2.39], "Hf": [3.38, 3.38, 3.38]}}]}, "structures": {"about": "Cartesian positions in Å, from r²SCAN+rVV10, of the guest and of 24 of the sheet's atoms about its way.", "cell": [[14.533, 0.0, 0.0], [-7.267, 12.586, 0.0], [0.0, 0.0, 17.0]], "empty": ["Hf -0.91 1.57 0.00", "S 0.91 0.52 1.44", "S -0.91 -0.52 -1.44", "S -0.91 3.67 1.44", "S -2.72 2.62 -1.44", "Hf 2.73 -4.72 0.00", "Hf 0.91 -1.57 0.00", "S 2.73 -2.62 1.44", "S 0.91 -3.67 -1.44", "Hf 2.72 1.57 0.00", "S 4.54 0.53 1.44", "S 2.73 -0.52 -1.44", "Hf 0.91 4.72 0.00", "S 2.72 3.67 1.44", "S 0.91 2.62 -1.44", "Hf 4.54 -1.57 0.00", "S 4.54 -3.67 -1.44", "S 4.54 2.62 -1.44", "S -2.73 0.53 1.44", "S -4.54 -0.52 -1.44", "Hf -0.91 -4.72 0.00", "Hf -2.72 -1.57 0.00", "S -0.91 -2.62 1.44", "S -2.72 -3.67 -1.44"], "landing_from_above": ["Sc -0.91 -0.53 2.53", "Hf -0.91 1.61 -0.09", "S 0.95 0.55 1.47", "S -0.91 -0.52 -1.46", "S -0.91 3.63 1.44", "S -2.74 2.63 -1.46", "Hf 2.72 -4.73 0.01", "Hf 0.94 -1.59 -0.09", "S 2.69 -2.60 1.44", "S 0.91 -3.69 -1.46", "Hf 2.77 1.60 -0.03", "S 4.53 0.52 1.46", "S 2.74 -0.52 -1.46", "Hf 0.92 4.72 0.01", "S 2.72 3.66 1.46", "S 0.92 2.63 -1.46", "Hf 4.55 -1.57 0.01", "S 4.54 -3.67 -1.43", "S 4.56 2.63 -1.44", "S -2.77 0.55 1.47", "S -4.56 -0.52 -1.46", "Hf -0.91 -4.77 -0.03", "Hf -2.76 -1.59 -0.09", "S -0.91 -2.67 1.47", "S -2.73 -3.69 -1.46"], "top_of_the_path": ["Sc 1.65 -0.45 0.61", "Hf -0.95 1.74 0.61", "S 0.84 1.13 2.33", "S -0.64 -0.24 -1.07", "S -0.98 3.96 1.72", "S -2.60 2.53 -1.17", "Hf 2.73 -4.96 -0.44", "Hf 0.86 -2.25 -1.26", "S 2.52 -2.75 0.70", "S 0.82 -4.44 -2.16", "Hf 2.75 2.21 1.06", "S 4.25 0.20 1.34", "S 2.65 -0.67 -1.83", "Hf 0.86 4.92 0.22", "S 2.80 4.33 2.02", "S 1.12 2.53 -0.74", "Hf 4.54 -1.69 -0.51", "S 4.61 -3.82 -1.82", "S 4.28 2.65 -0.96", "S -2.79 0.41 1.66", "S -4.45 -0.45 -1.41", "Hf -0.87 -4.84 -0.21", "Hf -2.66 -1.57 0.03", "S -0.55 -2.64 0.95", "S -2.70 -3.57 -1.56"]}, "notes_on_the_results": {"doubts": ["The finer k-mesh moved r²SCAN+rVV10's binding energy from 4.76 to 4.25 eV, so it probably depends on the cell's size too. On that mesh the guest leaves a band partly filled, which at this coverage costs an energy that a lone atom wouldn't pay."]}, "run_times": ["relaxation with r²SCAN+rVV10 in our DFT code (3 atoms): 8 s on 8 vCPUs (AMD EPYC).", "starting structures, relaxed by the learned potential PET-MAD-S 1.6 (48 atoms): 26 s on 4 vCPUs (AMD EPYC).", "r²SCAN+rVV10 relaxations in our DFT code, with searches for lower electronic states, 8 runs (48 to 49 atoms): 41 to 672 s each on 16 vCPUs (AMD EPYC, AMD EPYC 9755, Intel Xeon).", "a search for resting places and paths, by the learned potential PET-MAD-S 1.6 (49 atoms): 551 s on 8 vCPUs (Intel Xeon).", "r²SCAN+rVV10 climbing elastic band in our DFT code, with a search for lower electronic states at its top, 2 runs (49 atoms): 1,296 to 2,653 s each on 16 vCPUs (AMD EPYC, Intel Xeon).", "single points in our DFT code, with searches for lower electronic states, by r²SCAN+rVV10, rev-vdW-DF2, RPBE, 4 runs (1 to 49 atoms): 48 to 645 s each on 16 vCPUs (AMD EPYC, Intel Xeon).", "HSE06+rVV10 single point in our DFT code, started from r²SCAN+rVV10's, with searches for lower electronic states, 2 runs (49 atoms): 21 to 41 s each on one H100.", "single points in our DFT code, with searches for lower electronic states, by r²SCAN+rVV10 (48 atoms): 58 s on 16 vCPUs (AMD EPYC 9755).", "HSE06+rVV10 single point in our DFT code, started from r²SCAN+rVV10's, with searches for lower electronic states, 2 runs (1 to 48 atoms): 12 to 24 s each on one H200.", "r²SCAN+rVV10 relaxation of the solid metal in our DFT code (2 atoms): 35 s on 8 vCPUs (AMD EPYC)."]}